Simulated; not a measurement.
{"subject": "A step of wet etching: the Si–Si bond of SiH(SiH₃)(OH)–SiH₃, attacked in water by HF, with 3 further water molecules", "context": "The cluster is a free molecule that stands for one site of silicon, with no lattice to hold it. The etchant is met in dilute HF. Clusters and etchants are crossed systematically, so this needn't be a workable etch, and one step's rate isn't a film's etch rate.", "cluster_smiles": "O[SiH:1]([SiH3])[SiH3:2]", "etchant_smiles": "[FH:3]", "numbered_atoms": "1 is the centre, 2 leaves it, and 3 or an atom like it attacks. Protons on N, O, S and halogens are free to move, so the names are of the starting forms.", "total_charge": 0, "method": {"search": "A learned potential (OrbMol-v2), with a correction for the solvent that we fitted to DFT, searched at random for the complexes, intermediates and saddles, with protons passing directly or by way of the other molecules. It kept only paths on which the named etchant breaks the named bond, though a water may bind the centre too, and which leave the cluster's other bonds whole. So an attack by another of the molecules, on another bond or on a capping group may be faster. Most of that search ran on a quicker network that we taught to copy the potential, which then refined the lowest. All structures are closed shells, so no path by way of radicals, or of the solid's own electrons and holes, was searched.", "structures_and_vibrations": "B3LYP-D4 in PySCF, in a C-PCM continuum of water with SMD's radii (but at least 2 Å for metals), then converged the lowest candidates, followed each saddle downhill to both its ends by relaxations in short steps, and gave the vibrations, by differences of its forces. Its basis is def2-SVP on H to F, and def2-TZVP on heavier atoms without the main groups' f functions, with diffuse functions on N, chalcogens and halogens. Every structure, vibration and energy here is from DFT or beyond. ", "energies": "Final energies are single points by PySCF, in the def2-TZVPD basis with density fitting, in SMD's continuum of water at 25 °C, with SMD18's radii for Br and I and at least 2 Å for each metal. Elements past Kr have def2's scalar-relativistic core potentials, and there is no other relativity, no spin–orbit coupling and no counterpoise correction. The second continuum is C-PCM, with 1.2 times the van der Waals radii (1.32 Å for H, and at least 2.4 Å for metals) and no surface tensions. The values in a vacuum are on the same structures. There most ions with two or more negative charges don't bind their last electrons, which only the basis holds in. CCSD(T) is a composite estimate of its basis limit in a vacuum, with ωB97M-V's solvation energy added: Hartree–Fock in quadruple zeta, MP2's correlation extrapolated from triple and quadruple zeta (both by PySCF), and Psi4's DLPNO-CCSD(T) less its local MP2 in triple zeta, with its normal cut-offs, but for a tight one on pairs and looser ones on triples. The bases are jun-cc-pV(n+d)Z for H, B to F and Al to Cl, cc-pwCVnZ for the d block, and aug-cc-pwCVnZ less its highest diffuse shell for the heavier p block, with core potentials from Cu on. The d block's outer cores and the heavier p block's d shells are correlated, and other cores are frozen. On 14 small reactions of ours, the local approximation was 0.014 eV (0.6% of their mean size) from canonical CCSD(T) on average, and at most 0.04 eV (3%), and bound every complex a little too weakly.", "charges_and_bond_orders": "Charges, Wiberg's bond orders (both in intrinsic atomic orbitals) and frontier levels are ωB97M-V's in SMD. Atoms are numbered by their lines in that point's own structure, and angles are in degrees.", "free_energies": "A free energy adds to each method's energy the zero-point and thermal terms of a rigid rotor and harmonic oscillator, with Grimme's free-rotor entropy for soft modes, at 1 mol/L. Each state is the lowest arrangement that was found for it, with no symmetry number or entropy of conformers, so values are for one bond. Changes of conformer and of hydrogen bonds, the moves of protons away from an intermediate's centre or within the reactants' and products' complexes, and a metal's uptake of water are all taken to be fast.", "barriers_and_rates": "The barrier is the largest rise in free energy along the path, from the separate reactants, their complex, or any intermediate that is reached before that rise's top. B3LYP-D4, with estimated thermal terms, judges which minima off the path are so reached. But where such a minimum seemed deep enough to raise the barrier, and its way in lay within about 30 kJ/mol of that top, ωB97M-V at 25 °C settles it for all methods. Every method's barrier is along the path that is lowest by ωB97M-V, which needn't be its own lowest. Rates are Eyring's, with no tunnelling or recrossing. The continuum is that of pure water at 25 °C at every temperature, which is a rough stand-in for a hot or concentrated bath, and its own entropy is counted in the energy. Bringing molecules together costs a gas's entropy here, so a barrier from the separate reactants probably grows too fast with temperature, by roughly 15 kJ/mol in 100 K, and these rates give no reliable activation energy."}, "known_errors": "These calculations missed their check against measurements, in every method. On 31 measured rates of molecules in water, ωB97M-V's barriers are 13 kJ/mol (17%) off on average, which is over a hundredfold in rate. It orders 49 of 53 clearly different pairs of molecules' rates rightly, but its differences are about as far off as the measured ones are large. Against 19 etch rates of Si, Ge and their compounds, each taken as one site's barrier, it's 27 kJ/mol (30%) off, and orders only 16 of 21 clear pairs rightly, so it doesn't predict selectivities. Its 22 activation energies are 30 kJ/mol (51%) too low on average. No molecule tested an oxidation, fluoride's attack on Si, or any bond of Si or Ge but Si–O, and nothing tested HfO₂, ZrO₂, a low-k film or any III–V compound but AlN. For Si–Si and Si–H bonds, ωB97M-V's barriers are 4 kJ/mol (5%) off on average against five etch rates of silicon, in baths with no oxidant. In our own tests, three new searches in place of the one, with an earlier and less thorough way of following them up, moved 102 barriers by 4 kJ/mol (6%) on average, 13 of them by over 10, and by at most 26. Converging and vibrating the structures again in a triple-zeta basis on every atom moved 21 smaller cases' barriers by 1.2 kJ/mol (1.4%) on average, and by at most 4. The forces leave out the grid's response. Adding it, on a finer grid, moved 34 structures' free energies by 0.3 kJ/mol on average (0.4% of a typical barrier), and by at most 3.", "separate_reactants": {"about": "The zero of every level is the cluster alone at 1 mol/L, and the etchant together with its waters at 1 mol/L, each in the continuum.", "cluster": {"centre": "Si2", "centre's_charge": 0.7, "centre's_neighbours": [{"atoms": "Si2–Si4", "group": "SiH₃, which leaves", "length_ang": 2.355, "bond_order": 0.96, "charge": 0.35}, {"atoms": "Si2–O1", "group": "OH", "length_ang": 1.676, "bond_order": 0.74, "charge": -0.91, "hydrogen_bonds_accepted": 0, "angle_from_the_leaving_atom": 112}, {"atoms": "Si2–Si3", "group": "SiH₃", "length_ang": 2.355, "bond_order": 0.96, "charge": 0.35, "angle_from_the_leaving_atom": 110}, {"atoms": "Si2–H6", "group": "H", "length_ang": 1.486, "bond_order": 0.93, "charge": -0.14, "angle_from_the_leaving_atom": 109}], "highest_filled_eV": -9.28, "lowest_empty_eV": 0.769}, "etchant_with_its_waters": {"molecules": "HF + 3 H₂O", "highest_filled_eV": -11.694}}, "mechanism": "associative: the centre takes a new group, and the bond breaks afterwards", "lowest_path_found": [{"point": "the reactants' complex", "molecules": "Si₃H₈O + HF + 3 H₂O", "free_energy_at_25_C_kJ_per_mol": {"ωB97M-V": 21.7, "PBE0-D3(BJ)": 16.2, "r²SCAN-D4": 17.8, "LC-ωPBE-D3(BJ)": 19.7, "CCSD(T)": 24.0, "ωB97M-V in C-PCM": 23.7}, "energy_without_thermal_terms_by_ωB97M-V_kJ_per_mol": -31.6, "centre": "Si2", "centre's_charge": 0.68, "centre's_neighbours": [{"atoms": "Si2–Si4", "group": "SiH₃, which leaves", "length_ang": 2.349, "bond_order": 0.98, "charge": 0.37}, {"atoms": "Si2–O1", "group": "OH", "length_ang": 1.671, "bond_order": 0.75, "charge": -0.9, "hydrogen_bonds_accepted": 1, "angle_from_the_leaving_atom": 107}, {"atoms": "Si2–Si3", "group": "SiH₃", "length_ang": 2.355, "bond_order": 0.96, "charge": 0.34, "angle_from_the_leaving_atom": 111}, {"atoms": "Si2–H10", "group": "H", "length_ang": 1.492, "bond_order": 0.91, "charge": -0.15, "angle_from_the_leaving_atom": 109}], "imaginary_modes_counted_as_real_per_cm": ["20i"]}, {"point": "saddle 1", "what": "Between the two ends of its descents, Si2–F5 forms, H17 moves from F5 to O6 and H18 moves from O6 to O7.", "unstable_mode_per_cm": "453i", "that_mode_mostly_changes": ["O6–H18", "O7–H18"], "free_energy_at_25_C_kJ_per_mol": {"ωB97M-V": 57.1, "PBE0-D3(BJ)": 59.7, "r²SCAN-D4": 52.0, "LC-ωPBE-D3(BJ)": 57.0, "CCSD(T)": 74.9, "ωB97M-V in C-PCM": 65.3}, "energy_without_thermal_terms_by_ωB97M-V_kJ_per_mol": 1.9, "note": "By ωB97M-V, with the thermal terms, it lies under a neighbouring minimum, and so is no barrier from that side.", "centre": "Si2", "centre's_charge": 0.71, "centre's_neighbours": [{"atoms": "Si2–Si4", "group": "SiH₃, which leaves", "length_ang": 2.345, "bond_order": 0.96, "charge": 0.37}, {"atoms": "Si2–O1", "group": "OH", "length_ang": 1.77, "bond_order": 0.57, "charge": -0.91, "hydrogen_bonds_accepted": 1, "angle_from_the_leaving_atom": 104}, {"atoms": "Si2–Si3", "group": "SiH₃", "length_ang": 2.35, "bond_order": 0.95, "charge": 0.34, "angle_from_the_leaving_atom": 116}, {"atoms": "Si2–F5", "group": "F", "length_ang": 2.07, "bond_order": 0.24, "charge": -0.67, "hydrogen_bonds_accepted": 1, "angle_from_the_leaving_atom": 83}, {"atoms": "Si2–H10", "group": "H", "length_ang": 1.481, "bond_order": 0.91, "charge": -0.16, "angle_from_the_leaving_atom": 117}], "other_changing_bonds": [{"atoms": "F5–H17", "length_ang": 1.494, "bond_order": 0.17}, {"atoms": "O6–H17", "length_ang": 1.021, "bond_order": 0.67}, {"atoms": "O6–H18", "length_ang": 1.26, "bond_order": 0.38}, {"atoms": "O7–H18", "length_ang": 1.167, "bond_order": 0.46}]}, {"point": "intermediate 1", "what": "an adduct", "molecules": "Si₃H₈OF⁻ + H₃O⁺ + 2 H₂O", "free_energy_at_25_C_kJ_per_mol": {"ωB97M-V": 59.1, "PBE0-D3(BJ)": 62.4, "r²SCAN-D4": 55.6, "LC-ωPBE-D3(BJ)": 60.3, "CCSD(T)": 76.1, "ωB97M-V in C-PCM": 69.2}, "energy_without_thermal_terms_by_ωB97M-V_kJ_per_mol": -1.6, "centre": "Si2", "centre's_charge": 0.73, "centre's_neighbours": [{"atoms": "Si2–Si4", "group": "SiH₃, which leaves", "length_ang": 2.349, "bond_order": 0.96, "charge": 0.35}, {"atoms": "Si2–O1", "group": "OH", "length_ang": 1.801, "bond_order": 0.53, "charge": -0.91, "hydrogen_bonds_accepted": 1, "angle_from_the_leaving_atom": 101}, {"atoms": "Si2–Si3", "group": "SiH₃", "length_ang": 2.357, "bond_order": 0.95, "charge": 0.32, "angle_from_the_leaving_atom": 116}, {"atoms": "Si2–F5", "group": "F", "length_ang": 1.944, "bond_order": 0.3, "charge": -0.67, "hydrogen_bonds_accepted": 1, "angle_from_the_leaving_atom": 87}, {"atoms": "Si2–H10", "group": "H", "length_ang": 1.483, "bond_order": 0.9, "charge": -0.17, "angle_from_the_leaving_atom": 118}]}, {"point": "saddle 2", "what": "Between the two ends of its descents, Si2–Si4 breaks, H9 moves from O1 to Si4 and H20 moves from O7 to O1.", "unstable_mode_per_cm": "84i", "that_mode_mostly_changes": ["Si2–Si4", "Si4–H9"], "free_energy_at_25_C_kJ_per_mol": {"ωB97M-V": 84.7, "PBE0-D3(BJ)": 89.5, "r²SCAN-D4": 86.8, "LC-ωPBE-D3(BJ)": 102.6, "CCSD(T)": 97.1, "ωB97M-V in C-PCM": 96.1}, "energy_without_thermal_terms_by_ωB97M-V_kJ_per_mol": 33.7, "centre": "Si2", "centre's_charge": 1.24, "centre's_neighbours": [{"atoms": "Si2–Si4", "group": "SiH₃, which leaves", "length_ang": 3.514, "bond_order": 0.13, "charge": -0.26}, {"atoms": "Si2–O1", "group": "OH", "length_ang": 1.675, "bond_order": 0.69, "charge": -0.88, "hydrogen_bonds_accepted": 1, "angle_from_the_leaving_atom": 69}, {"atoms": "Si2–Si3", "group": "SiH₃", "length_ang": 2.346, "bond_order": 0.94, "charge": 0.31, "angle_from_the_leaving_atom": 75}, {"atoms": "Si2–F5", "group": "F", "length_ang": 1.639, "bond_order": 0.59, "charge": -0.6, "hydrogen_bonds_accepted": 0, "angle_from_the_leaving_atom": 169}, {"atoms": "Si2–H10", "group": "H", "length_ang": 1.479, "bond_order": 0.88, "charge": -0.18, "angle_from_the_leaving_atom": 83}], "other_changing_bonds": [{"atoms": "Si4–H9", "length_ang": 2.421, "bond_order": 0.11}]}, {"point": "the products' complex", "molecules": "Si₂H₅OF + SiH₄ + 3 H₂O", "free_energy_at_25_C_kJ_per_mol": {"ωB97M-V": -96.4, "PBE0-D3(BJ)": -72.8, "r²SCAN-D4": -85.5, "LC-ωPBE-D3(BJ)": -81.9, "CCSD(T)": -91.7, "ωB97M-V in C-PCM": -96.9}, "energy_without_thermal_terms_by_ωB97M-V_kJ_per_mol": -140.5, "centre": "Si2", "centre's_charge": 1.28, "centre's_neighbours": [{"atoms": "Si2–Si4", "group": "SiH₄, which leaves", "length_ang": 4.118, "bond_order": 0, "charge": 0.57}, {"atoms": "Si2–O1", "group": "OH", "length_ang": 1.631, "bond_order": 0.8, "charge": -0.89, "hydrogen_bonds_accepted": 1}, {"atoms": "Si2–Si3", "group": "SiH₃", "length_ang": 2.353, "bond_order": 0.94, "charge": 0.32}, {"atoms": "Si2–F5", "group": "F", "length_ang": 1.637, "bond_order": 0.6, "charge": -0.6, "hydrogen_bonds_accepted": 0}, {"atoms": "Si2–H10", "group": "H", "length_ang": 1.479, "bond_order": 0.89, "charge": -0.18}]}], "barrier": {"at_25_C_kJ_per_mol": {"ωB97M-V": 84.7, "PBE0-D3(BJ)": 89.5, "r²SCAN-D4": 86.8, "LC-ωPBE-D3(BJ)": 102.6, "CCSD(T)": 97.1, "ωB97M-V in C-PCM": 96.1}, "range_over_the_methods_kJ_per_mol": 17.9, "that_range_as_percent_of_ωB97M-V's_barrier": 21, "by_ωB97M-V_it_runs": "from the separate reactants to saddle 2", "its_parts_by_ωB97M-V_kJ_per_mol": {"energy_in_a_vacuum": 83.7, "the_continuum": -50.0, "zero_point_energy": 3.7, "thermal_enthalpy": 1.3, "minus_T_times_entropy": 46.1}, "the_same_rise_by_the_structures'_B3LYP-D4_kJ_per_mol": 103.3}, "rates": [{"celsius": 25, "barrier_by_ωB97M-V_kJ_per_mol": 84.7, "log10_of_the_rate_per_second_with_1_mol_per_L_of_etchant": {"ωB97M-V": -2.1, "PBE0-D3(BJ)": -2.9, "r²SCAN-D4": -2.4, "LC-ωPBE-D3(BJ)": -5.2, "CCSD(T)": -4.2, "ωB97M-V in C-PCM": -4.1}, "log10_of_the_dilute_rate_constant_from_the_separate_reactants_by_ωB97M-V_L_per_mol_s": -2.1}, {"celsius": 80, "barrier_by_ωB97M-V_kJ_per_mol": 94.0, "log10_of_the_rate_per_second_with_1_mol_per_L_of_etchant": {"ωB97M-V": -1.0, "PBE0-D3(BJ)": -1.7, "r²SCAN-D4": -1.3, "LC-ωPBE-D3(BJ)": -3.7, "CCSD(T)": -2.9, "ωB97M-V in C-PCM": -2.7}}], "another_path": {"mechanism": "associative: the centre takes a new group, and the bond breaks afterwards", "points": ["the reactants' complex", "saddle 1", "intermediate 1", {"point": "saddle 3", "what": "Between the two ends of its descents, Si2–Si4 breaks.", "unstable_mode_per_cm": "67i", "that_mode_mostly_changes": ["Si2–Si4"], "free_energy_at_25_C_kJ_per_mol": {"ωB97M-V": 88.5, "PBE0-D3(BJ)": 90.7, "r²SCAN-D4": 86.5, "LC-ωPBE-D3(BJ)": 104.4, "CCSD(T)": 102.9, "ωB97M-V in C-PCM": 100.3}, "energy_without_thermal_terms_by_ωB97M-V_kJ_per_mol": 34.1, "centre": "Si2", "centre's_charge": 1.26, "centre's_neighbours": [{"atoms": "Si2–Si4", "group": "SiH₃, which leaves", "length_ang": 3.5, "bond_order": 0.1, "charge": -0.27}, {"atoms": "Si2–O1", "group": "OH", "length_ang": 1.665, "bond_order": 0.71, "charge": -0.88, "hydrogen_bonds_accepted": 1, "angle_from_the_leaving_atom": 74}, {"atoms": "Si2–Si3", "group": "SiH₃", "length_ang": 2.348, "bond_order": 0.94, "charge": 0.32, "angle_from_the_leaving_atom": 75}, {"atoms": "Si2–F5", "group": "F", "length_ang": 1.637, "bond_order": 0.6, "charge": -0.6, "hydrogen_bonds_accepted": 0, "angle_from_the_leaving_atom": 175}, {"atoms": "Si2–H10", "group": "H", "length_ang": 1.479, "bond_order": 0.87, "charge": -0.19, "angle_from_the_leaving_atom": 78}]}, {"point": "intermediate 2", "what": "an intermediate with the bond broken and a new group on the centre", "molecules": "Si₂H₅OF + SiH₃⁻ + H₃O⁺ + 2 H₂O", "free_energy_at_25_C_kJ_per_mol": {"ωB97M-V": 79.8, "PBE0-D3(BJ)": 81.9, "r²SCAN-D4": 74.5, "LC-ωPBE-D3(BJ)": 97.8, "CCSD(T)": 92.2, "ωB97M-V in C-PCM": 90.5}, "energy_without_thermal_terms_by_ωB97M-V_kJ_per_mol": 28.8, "centre": "Si2", "centre's_charge": 1.25, "centre's_neighbours": [{"atoms": "Si2–Si4", "group": "SiH₃, which leaves", "length_ang": 4.109, "bond_order": 0, "charge": -0.19}, {"atoms": "Si2–O1", "group": "OH", "length_ang": 1.635, "bond_order": 0.82, "charge": -0.91, "hydrogen_bonds_accepted": 1, "angle_from_the_leaving_atom": 46}, {"atoms": "Si2–Si3", "group": "SiH₃", "length_ang": 2.351, "bond_order": 0.94, "charge": 0.32, "angle_from_the_leaving_atom": 71}, {"atoms": "Si2–F5", "group": "F", "length_ang": 1.652, "bond_order": 0.57, "charge": -0.58, "hydrogen_bonds_accepted": 1, "angle_from_the_leaving_atom": 106}, {"atoms": "Si2–H10", "group": "H", "length_ang": 1.479, "bond_order": 0.89, "charge": -0.17, "angle_from_the_leaving_atom": 146}]}, {"point": "saddle 4", "what": "Between the two ends of its descents, H9 moves from O1 to Si4, H20 moves from O7 to O1 and H23 moves from O8 to O7.", "unstable_mode_per_cm": "778i", "that_mode_mostly_changes": ["Si4–H9", "O1–H9"], "free_energy_at_25_C_kJ_per_mol": {"ωB97M-V": 78.6, "PBE0-D3(BJ)": 77.7, "r²SCAN-D4": 66.5, "LC-ωPBE-D3(BJ)": 93.7, "CCSD(T)": 91.3, "ωB97M-V in C-PCM": 89.1}, "energy_without_thermal_terms_by_ωB97M-V_kJ_per_mol": 35.8, "note": "By ωB97M-V, with the thermal terms, it lies under a neighbouring minimum, and so is no barrier from that side.", "centre": "Si2", "centre's_charge": 1.25, "centre's_neighbours": [{"atoms": "Si2–Si4", "group": "SiH₃, which leaves", "length_ang": 4.058, "bond_order": 0, "charge": -0.07}, {"atoms": "Si2–O1", "group": "OH", "length_ang": 1.622, "bond_order": 0.86, "charge": -0.94, "hydrogen_bonds_accepted": 1, "angle_from_the_leaving_atom": 43}, {"atoms": "Si2–Si3", "group": "SiH₃", "length_ang": 2.354, "bond_order": 0.94, "charge": 0.31, "angle_from_the_leaving_atom": 73}, {"atoms": "Si2–F5", "group": "F", "length_ang": 1.657, "bond_order": 0.56, "charge": -0.59, "hydrogen_bonds_accepted": 1, "angle_from_the_leaving_atom": 107}, {"atoms": "Si2–H10", "group": "H", "length_ang": 1.481, "bond_order": 0.89, "charge": -0.18, "angle_from_the_leaving_atom": 146}], "other_changing_bonds": [{"atoms": "O1–H9", "length_ang": 1.156, "bond_order": 0.47}, {"atoms": "Si4–H9", "length_ang": 1.933, "bond_order": 0.44}, {"atoms": "O7–H23", "length_ang": 1.438, "bond_order": 0.24}, {"atoms": "O8–H23", "length_ang": 1.062, "bond_order": 0.59}], "other_imaginary_modes_counted_as_real_per_cm": ["17i"]}, "the products' complex"], "barrier_at_25_C_kJ_per_mol": {"ωB97M-V": 88.5, "PBE0-D3(BJ)": 90.7, "r²SCAN-D4": 86.5, "LC-ωPBE-D3(BJ)": 104.4, "CCSD(T)": 102.9, "ωB97M-V in C-PCM": 100.3}}, "other_minima": [{"point": "intermediate 3", "what": "an adduct", "molecules": "Si₃H₉OF + 3 H₂O", "free_energy_at_25_C_kJ_per_mol": {"ωB97M-V": 45.8, "PBE0-D3(BJ)": 50.7, "r²SCAN-D4": 45.0, "LC-ωPBE-D3(BJ)": 51.0, "CCSD(T)": 52.8, "ωB97M-V in C-PCM": 48.5}, "energy_without_thermal_terms_by_ωB97M-V_kJ_per_mol": -9.1, "centre": "Si2", "centre's_charge": 0.8, "centre's_neighbours": [{"atoms": "Si2–Si4", "group": "SiH₃, which leaves", "length_ang": 2.352, "bond_order": 0.94, "charge": 0.34}, {"atoms": "Si2–O1", "group": "OH₂", "length_ang": 1.795, "bond_order": 0.53, "charge": -0.7, "hydrogen_bonds_accepted": 0, "angle_from_the_leaving_atom": 122}, {"atoms": "Si2–Si3", "group": "SiH₃", "length_ang": 2.35, "bond_order": 0.95, "charge": 0.33, "angle_from_the_leaving_atom": 119}, {"atoms": "Si2–F5", "group": "F", "length_ang": 1.784, "bond_order": 0.38, "charge": -0.65, "hydrogen_bonds_accepted": 1, "angle_from_the_leaving_atom": 92}, {"atoms": "Si2–H10", "group": "H", "length_ang": 1.539, "bond_order": 0.78, "charge": -0.27, "angle_from_the_leaving_atom": 92}]}], "net_reaction": {"about": "That bond's reaction with the neutral reagent, between separate molecules in the continuum with no explicit water, each at 1 mol/L but for water, which is pure. Against eight measured equilibria, ωB97M-V's net reactions are 28 kJ/mol (109%) too favourable for the four in which HF replaces a borate's OH, and 6 (47%) off on average for the rest. Against the NBS tables (Wagman et al., J. Phys. Chem. Ref. Data 11, Suppl. 2, 1982), ωB97M-V in SMD hydrates a lone HF 14 kJ/mol (43%) too weakly, and a water 4 kJ/mol (16%) too strongly, which by itself makes the side with HF too high.", "smiles": "F + O[SiH]([SiH3])[SiH3] >> O[SiH](F)[SiH3] + [SiH4]", "free_energy_at_25_C_kJ_per_mol": {"ωB97M-V": -144.6, "PBE0-D3(BJ)": -120.4, "r²SCAN-D4": -137.8, "LC-ωPBE-D3(BJ)": -129.0, "CCSD(T)": -138.5, "ωB97M-V in C-PCM": -146.0}, "energy_without_thermal_terms_by_ωB97M-V_kJ_per_mol": -139.3}, "other_saddles_or_held_points": {"about": "These are the structures' own B3LYP-D4 energies, with no thermal terms, above the reactants' complex. None is on the paths above.", "list": [{"between": ["intermediate 1", "a side reaction's product"], "is_a_saddle": true, "energy_kJ_per_mol": 45.0, "changing_bonds_ang": ["O–Si 1.82", "O–H 1.55", "O–H 1.17", "O–H 1.26", "O–H 1.03"]}, {"between": ["the reactants' complex", "intermediate 3"], "is_a_saddle": true, "energy_kJ_per_mol": 59.4, "changing_bonds_ang": ["O–H 1.45", "Si–F 2.20", "F–H 1.47", "O–H 1.05", "O–H 1.09", "O–H 1.02", "O–H 1.38"]}, {"between": ["intermediate 3", "intermediate 2"], "is_a_saddle": true, "energy_kJ_per_mol": 89.5, "changing_bonds_ang": ["Si–Si 3.00", "O–H 1.08", "O–H 1.40"]}, {"between": ["the products' complex", "intermediate 3"], "is_a_saddle": true, "energy_kJ_per_mol": 92.4, "changing_bonds_ang": ["O–H 1.48", "Si–Si 3.00", "Si–H 2.51", "O–H 1.05", "O–H 1.04", "O–H 1.47"]}]}, "starts_in_the_search": 8019, "series": ["Si(SiH₃)–SiH₃, with H or OH on the centre, in which what changes is the number of OH groups on the centre", "SiH(SiH₃)(OH)–SiH₃ with each etchant"], "structures_ang": {"the separate cluster": ["O -0.884 -1.201 -1.616", "Si -0.354 0.138 -0.758", "Si -1.498 0.364 1.288", "Si 1.972 0.069 -0.392", "H -0.777 -2.074 -1.207", "H -0.682 1.289 -1.640", "H -1.045 1.600 1.982", "H -2.969 0.446 1.080", "H -1.213 -0.800 2.169", "H 2.719 -0.046 -1.674", "H 2.406 1.311 0.303", "H 2.326 -1.096 0.463"], "the reactants' complex": ["O 0.685 0.984 1.025", "Si 1.284 1.141 -0.528", "Si -0.336 0.530 -2.124", "Si 3.173 -0.248 -0.670", "F -3.317 -0.153 0.763", "O -1.747 1.964 1.467", "O -1.937 -2.107 0.570", "O 0.284 -1.579 1.926", "H 0.494 -0.655 1.645", "H 1.687 2.554 -0.783", "H -1.581 1.328 -1.961", "H 0.197 0.762 -3.495", "H -0.685 -0.910 -1.996", "H 3.761 -0.149 -2.033", "H 4.207 0.142 0.325", "H 2.789 -1.662 -0.420", "H -1.074 -1.948 1.058", "H -1.946 2.713 0.884", "H -2.362 1.250 1.187", "H -2.720 -0.993 0.668", "H -1.691 -2.245 -0.359", "H -0.212 1.389 1.208", "H 1.046 -2.108 1.645"], "saddle 1": ["O -1.131 -1.270 1.451", "Si 0.345 -0.441 0.937", "Si -0.477 1.739 0.626", "Si 1.800 -0.727 2.754", "F 2.005 0.429 0.057", "O 1.497 0.145 -2.388", "O -0.865 -0.201 -2.817", "O -2.392 -1.200 -0.959", "H -1.609 -0.877 2.197", "H 0.508 -1.367 -0.207", "H 0.354 2.729 1.368", "H -1.880 1.906 1.111", "H -0.467 2.151 -0.805", "H 2.942 -1.617 2.397", "H 2.379 0.574 3.188", "H 1.136 -1.329 3.947", "H 1.738 0.289 -1.406", "H 0.262 -0.025 -2.567", "H 1.779 0.942 -2.866", "H -1.419 -0.579 -2.047", "H -1.261 0.657 -3.046", "H -3.205 -0.674 -0.895", "H -2.039 -1.254 -0.030"], "intermediate 1": ["O -1.083 -1.163 1.355", "Si 0.445 -0.328 0.897", "Si -0.450 1.836 0.625", "Si 1.726 -0.658 2.838", "F 2.036 0.478 0.125", "O 1.446 0.261 -2.428", "O -1.030 -0.120 -2.770", "O -2.332 -1.277 -0.977", "H -1.596 -0.759 2.072", "H 0.597 -1.297 -0.216", "H 0.382 2.850 1.335", "H -1.840 1.974 1.154", "H -0.497 2.256 -0.805", "H 2.845 -1.615 2.596", "H 2.347 0.617 3.296", "H 0.938 -1.196 3.985", "H 1.735 0.383 -1.482", "H -0.010 0.037 -2.579", "H 1.706 1.073 -2.890", "H -1.540 -0.619 -1.978", "H -1.445 0.753 -2.884", "H -2.459 -2.209 -1.212", "H -1.921 -1.275 -0.058"], "saddle 2": ["O 1.304 -0.230 -1.478", "Si 2.128 0.593 -0.274", "Si 0.848 1.081 1.630", "Si 1.008 -2.525 0.897", "F 2.430 2.013 -1.035", "O -1.427 2.782 -0.916", "O -1.226 0.386 -1.816", "O -2.292 -1.215 -0.128", "H 1.146 -1.133 -1.079", "H 3.462 0.005 -0.027", "H 0.934 2.534 1.952", "H -0.577 0.741 1.398", "H 1.356 0.318 2.798", "H 1.693 -2.662 2.246", "H 1.081 -3.985 0.471", "H -0.434 -2.559 1.418", "H -1.587 -1.648 0.397", "H -1.854 2.811 -0.044", "H -1.956 3.373 -1.476", "H -0.236 0.183 -1.771", "H -1.677 -0.261 -1.152", "H -2.777 -1.943 -0.548", "H -1.348 1.341 -1.462"], "the products' complex": ["O -0.128 -0.670 -0.963", "Si -1.211 -1.861 -0.697", "Si -1.250 -2.605 1.536", "Si -0.986 1.607 1.513", "F -0.796 -3.156 -1.609", "O 2.541 1.999 -1.125", "O 0.147 1.632 -2.452", "O 2.216 -0.388 0.146", "H 0.765 -0.630 -0.492", "H -2.506 -1.403 -1.245", "H -1.873 -3.953 1.603", "H 0.137 -2.680 2.062", "H -2.039 -1.666 2.372", "H -1.456 2.449 2.642", "H -0.260 2.455 0.539", "H -2.157 0.977 0.857", "H -0.082 0.555 2.035", "H 3.261 2.018 -1.774", "H 1.710 1.952 -1.661", "H -0.083 0.809 -1.962", "H -0.509 2.285 -2.164", "H 2.434 0.493 -0.258", "H 2.123 -0.218 1.096"], "saddle 3": ["O 0.837 0.739 -1.341", "Si 1.980 0.715 -0.131", "Si 1.192 0.105 1.995", "Si 0.899 -2.596 -0.483", "F 2.374 2.302 -0.067", "O -1.118 2.623 -1.201", "O -2.482 1.331 0.448", "O -2.090 -1.094 -0.061", "H 0.417 -0.148 -1.414", "H 3.221 0.039 -0.569", "H 1.714 1.066 3.009", "H -0.290 0.156 2.035", "H 1.662 -1.253 2.363", "H 2.397 -2.669 -0.243", "H 0.827 -3.486 -1.715", "H 0.461 -3.612 0.559", "H -2.546 -1.350 -0.880", "H -0.381 1.988 -1.384", "H -1.582 2.750 -2.044", "H -2.301 0.315 0.239", "H -2.129 1.514 1.338", "H -1.133 -1.341 -0.209", "H -1.930 1.907 -0.246"], "intermediate 2": ["O 0.603 -1.311 1.110", "Si 1.448 -0.008 1.618", "Si 0.089 1.734 2.423", "Si -2.420 -0.617 0.376", "F 2.257 0.614 0.319", "O 0.957 1.561 -2.019", "O 1.027 -2.402 -1.370", "O -0.318 -0.593 -2.487", "H -0.415 -1.128 0.907", "H 2.531 -0.459 2.519", "H -0.618 2.393 1.297", "H -0.895 1.214 3.404", "H 0.954 2.741 3.096", "H -3.583 -1.586 0.511", "H -3.123 0.653 0.820", "H -2.567 -0.380 -1.136", "H -1.160 -0.553 -1.966", "H 0.358 2.290 -1.787", "H 1.472 1.386 -1.209", "H 1.004 -2.104 -0.427", "H 1.962 -2.387 -1.630", "H 0.177 0.301 -2.310", "H 0.262 -1.359 -2.059"], "saddle 4": ["O 0.559 -1.250 1.052", "Si 1.425 0.005 1.604", "Si 0.100 1.734 2.495", "Si -2.385 -0.627 0.360", "F 2.237 0.691 0.333", "O 0.993 1.525 -2.062", "O 0.987 -2.392 -1.340", "O -0.295 -0.619 -2.546", "H -0.555 -1.031 0.833", "H 2.517 -0.464 2.489", "H -0.622 2.445 1.410", "H -0.883 1.191 3.467", "H 0.974 2.711 3.199", "H -3.487 -1.635 0.599", "H -3.057 0.640 0.840", "H -2.577 -0.433 -1.145", "H -1.151 -0.567 -2.060", "H 0.402 2.272 -1.871", "H 1.478 1.361 -1.230", "H 0.943 -2.044 -0.407", "H 1.928 -2.399 -1.580", "H 0.201 0.273 -2.362", "H 0.269 -1.387 -2.077"], "intermediate 3": ["O 0.637 0.097 0.950", "Si 0.196 -0.707 -0.594", "Si -0.201 0.600 -2.506", "Si -0.036 -3.041 -0.758", "F -1.469 -0.518 0.018", "O 3.082 0.787 1.480", "O -0.851 1.541 2.453", "O -2.881 1.698 0.646", "H 1.602 0.348 1.128", "H 1.712 -0.773 -0.853", "H -1.627 0.738 -2.918", "H 0.548 0.026 -3.662", "H 0.323 1.984 -2.304", "H -1.425 -3.557 -0.925", "H 0.523 -3.704 0.458", "H 0.768 -3.535 -1.915", "H -2.457 0.902 0.257", "H 3.486 1.276 0.745", "H 3.660 0.017 1.611", "H 0.003 0.628 1.562", "H -1.177 1.077 3.241", "H -1.655 1.720 1.900", "H -2.762 2.397 -0.015"]}, "run_times": ["search by a learned potential (OrbMol-v2) plus a model of solvation, 3 runs (11 to 23 atoms): 17 to 1,310 s each on 16 vCPUs (AMD EPYC).", "convergence of saddles, with the descents to their ends, by B3LYP-D4 in C-PCM water, in PySCF, 7 runs (23 atoms): 511 to 828 s each on 8 vCPUs (AMD EPYC, Intel Xeon).", "relaxation of the lowest candidates by B3LYP-D4 in C-PCM water, in PySCF, 7 runs (23 atoms): 37 to 399 s each on 8 vCPUs (AMD EPYC, Intel Xeon).", "vibrations by B3LYP-D4 in C-PCM water, in PySCF, 9 runs (23 atoms): 294 to 604 s each on 16 vCPUs (AMD EPYC, Intel Xeon).", "relaxation of the lowest candidates by B3LYP-D4 in C-PCM water, in PySCF, 5 runs (2 to 12 atoms): 12 to 125 s each on 4 vCPUs (AMD EPYC).", "vibrations by B3LYP-D4 in C-PCM water, in PySCF, 5 runs (2 to 12 atoms): 7 to 205 s each on 4 vCPUs (AMD EPYC).", "search by a learned potential (OrbMol-v2) plus a model of solvation, 3 runs (2 to 9 atoms): 11 to 238 s each on 4 vCPUs (AMD EPYC).", "def2-TZVPD single points in PySCF, in four functionals in SMD water, and in ωB97M-V also in C-PCM and a vacuum, 14 runs (2 to 23 atoms): 11 to 604 s each on 4 vCPUs (AMD EPYC)."]}